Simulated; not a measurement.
{"formula": "RbCo2SbCl8", "space_group": "R-3", "property": "refractive index and optical absorption", "method": {"name": "r²SCAN+U+rVV10 by independent particles, moved to HSE06's gap, without excitons, local fields, phonons or spin–orbit coupling", "program": "dft", "known_error": "We have no test on magnets, and in our tests on 54 other crystals with direct gaps over 1.2 eV, it missed the refractive index measured below the gap by 3% on average."}, "notes": ["In a magnet one shift for all transitions is crude, and those within an ion's own shell, which colour many such crystals, are missing. If p, d or f levels of Sb form a band edge, spin–orbit coupling mixes them, which can brighten a weak or forbidden transition, though not one that parity forbids.", "Spin–orbit coupling, which is left out, narrows the band gap by an estimated 0.08 eV, and may move the onsets by as much.", "The onsets share the error of HSE06's gap. In our tests on 44 magnetic insulators of 3d metals, HSE06 missed the measured gap, mostly an edge of absorption, by 0.7 eV on average, and was usually too wide.", "Coordinates of k are in the reciprocal axes of the conventional cell.", "The remaining notes are on the crystal's structure and ground state.", "In our tests on five chlorides and bromides, the gap in r²SCAN with a U was up to 1.5 eV too narrow.", "r²SCAN+U+rVV10 can choose the wrong magnetic order, or give one to a crystal that really has none."], "values": {"refractive_index_at_long_wavelengths": 1.93, "electronic_permittivity": 3.71, "refractive_index_at_589_nm": 2.0, "refractive_index_at_589_nm_by_polarisation": {"across c": 1.99, "along c": 2.01}, "birefringence_at_long_wavelengths": 0.02, "birefringence_at_589_nm": 0.024, "abbe_number": 17, "onset_of_direct_absorption_at_1_per_μm_eV": 3.81, "onset_above_band_gap_eV": 0.03, "onset_of_direct_absorption_at_10_per_μm_eV": 3.82, "direct_absorption_at_589_nm_per_μm": 0, "efficiency_of_an_ideal_solar_cell_0.5_μm_thick_by_direct_absorption_percent": 0.2}, "structure": {"cell": {"a": 6.348, "c": 27.182}, "sites": [["Rb", "3a", 0, 0, 0], ["Co", "6c", 0, 0, 0.2508], ["Sb", "3b", 0, 0, 0.5], ["Cl", "6c", 0, 0, 0.3317], ["Cl", "18f", 0.0172, 0.351, 0.5565]], "relaxed_in": "r²SCAN+U+rVV10 (U = 2.3 eV on Co)", "starting_structure": "a calculated one from the Alexandria database"}, "ground_state": {"method": "r²SCAN+U+rVV10", "program": "dft", "energy_above_hull_meV_per_atom": 77, "magnetic_order": "antiferromagnetic"}, "notes_on_the_results": {"notes": ["Every transition is moved up by 0.88 eV, which makes the least direct gap 3.81 eV, as in HSE06. The band gap in HSE06 is 3.78 eV, and without phonons nothing is absorbed between the two.", "The transition across r²SCAN+U+rVV10's least direct gap, at the zone-boundary point k = (0, 0.5, 1), is weak: its Kane energy 2|p|²/m is 0.21 eV, as a mean over polarisations (0.30 across c and 0.03 along c). No transition at that point up to 3.0 eV higher has a mean Kane energy of 1 eV. But absorption is strong just above that gap, so the transition across the least direct gap doesn't describe the edge.", "The polarisations' onsets lie close together: their spread, from where one reaches 1 per μm to where all do, is 0.01 eV.", "Up to 11 eV, the mean ε₂, smoothed by 0.1 eV, has peaks of 2.5 at 4.2 eV, 5.0 at 5.0 eV, 3.6 at 6.8 eV and 2.7 at 7.5 eV."]}, "run_times": {"this_property": ["HSE06 single point with band energies (12 atoms, 25 k-points, bands at 4 k-points, spin-polarised): 38 s on 16 vCPUs (AMD EPYC).", "r²SCAN+U+rVV10 single point with independent-particle optics (12 atoms, 196 k-points, 125 bands, k·p interpolation between the k-points, spin-polarised): 1.7 min on 16 vCPUs (Intel Xeon).", "r²SCAN+U+rVV10 single point with independent-particle optics (12 atoms, 196 k-points, 1 k-point for the optics, 36 empty bands, spin-polarised): 90 s on 16 vCPUs (Intel Xeon).", "Together these used 62 vCPU-minutes."]}}